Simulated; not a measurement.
{"formula": "Ba4InSbO8", "space_group": "Cmmm", "property": "electronic permittivity and Born charges", "method": {"name": "HSE06 perturbation theory, with the ions held, on the structure from r²SCAN", "program": "dft", "known_error": "In our tests of HSE06 on 19 crystals without moments, the electronic permittivity was typically 2% from the measured one, and at worst 35% too low."}, "notes": ["The indices and the reflectance, at normal incidence, hold well below the gap and above the vibrations, and the polarisability is by Clausius and Mossotti's relation. A single permittivity is a mean over directions, and the single index and the reflectance follow from the mean electronic permittivity. The principal indices are listed lowest first, and the birefringence is their spread.", "Tensors have x along a and y in the plane of a and b, and a Born tensor is that of the atom at its site's listed position, with a row for each direction of the field. An element's sites are numbered in the structure's order.", "The structure's stability wasn't tested in HSE06.", "The values leave out spin–orbit coupling.", "The remaining notes are on the crystal's structure and ground state.", "The gap in r²SCAN is typically 20 to 30% too narrow, by our tests."], "structure": {"cell": {"a": 5.903, "b": 13.291, "c": 5.919}, "sites": [["Ba", "4i", 0, 0.3538, 0], ["Ba", "4j", 0, 0.1457, 0.5], ["In", "2a", 0, 0, 0], ["Sb", "2c", 0.5, 0, 0.5], ["O", "4i", 0, 0.1598, 0], ["O", "4j", 0, 0.348, 0.5], ["O", "8o", 0.2608, 0, 0.2641]], "relaxed_in": "r²SCAN", "starting_structure": "a calculated one from the Materials Project"}, "values": {"electronic_permittivity": 3.79, "refractive_index": 1.95, "principal_refractive_indices": [1.935, 1.937, 1.968], "birefringence": 0.033, "reflectance_below_the_gap": 0.103, "electronic_polarisability_Å3_per_formula_unit": 26.7, "electronic_permittivity_tensor": [[3.75, 0, 0], [0, 3.87, 0], [0, 0, 3.75]], "born_charges_e": [{"site": "Ba1", "mean": 2.67, "tensor": [[2.51, 0, 0], [0, 2.96, 0], [0, 0, 2.55]]}, {"site": "Ba2", "mean": 2.7, "tensor": [[2.66, 0, 0], [0, 2.85, 0], [0, 0, 2.58]]}, {"site": "In", "mean": 3.47, "tensor": [[3.62, 0, 0], [0, 3.08, 0], [0, 0, 3.69]]}, {"site": "Sb", "mean": 4.65, "tensor": [[4.9, 0, 0], [0, 4.25, 0], [0, 0, 4.79]]}, {"site": "O1", "mean": -2.4, "tensor": [[-2.16, 0, 0], [0, -2.88, 0], [0, 0, -2.16]]}, {"site": "O2", "mean": -2.32, "tensor": [[-2.03, 0, 0], [0, -2.93, 0], [0, 0, -2.0]]}, {"site": "O3", "mean": -2.35, "tensor": [[-2.62, 0, -0.56], [0, -1.84, 0], [-0.57, 0, -2.6]]}]}, "ground_state": {"method": "r²SCAN", "program": "dft", "energy_above_hull_meV_per_atom": 0, "magnetic_order": "none"}, "run_times": {"this_property": ["HSE06 single point (14 atoms, 3×3×3 k-mesh): 9 s on 16 vCPUs (Intel Xeon).", "HSE06 DFPT permittivity and Born charges with their ground state (14 atoms, 3×3×3 k-mesh, further k-points of its own for the field's response): 84 s on 16 vCPUs (Intel Xeon).", "Together these used 25 vCPU-minutes."]}}